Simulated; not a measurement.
{"formula": "MnFeGe", "space_group": "P-3m1", "property": "surface energy and work function", "of": {"face": "(0 0 0 1)", "terminations": ["Ge, with Fe at 0.32 Å beneath it as cut", "Mn, with Ge at 1.27 Å beneath it as cut"]}, "method": {"name": "r²SCAN on a slab", "program": "dft", "known_error": "In our r²SCAN tests on four faces of Fe and Ni, work functions were 0.25 to 1.0 eV too low, and Fe's mean surface energy matched measurement; other magnets' are untested."}, "notes": ["The slab was started in the crystal's magnetic order, and no other was tried at the face.", "The surface stress is rough: in our test on one face of a metal, it went from 0.8 to 1.9 N/m with the mesh and the thickness.", "The moments are sizes, for each element's outermost atoms, however deep those lie. Each is within a sphere whose radius is about 0.4 of its atom's shortest bond, so a change in that bond at the face changes the value by that alone.", "The cut breaks 20.3 Mn–Fe (2.87 Å), 20.3 Mn–Ge (2.70 Å), 13.5 Fe–Ge (2.86 Å) and 6.8 Mn–Mn (2.66 Å) bonds per nm², for the two new faces together.", "The slab's two sides differ, so its energy and stress are their means, and any pair of numbers is in the order of the terminations.", "The slab is bare and stoichiometric. A learned potential (PET-OMat) chose its cut and starting positions, from which r²SCAN relaxed it, with its middle held. A reconstruction may have been missed, and no other thickness was tried.", "The remaining notes are on the crystal's structure and ground state.", "r²SCAN puts the magnetic metals Cr, Fe and Co too low in energy beside many of their compounds, so one that has been made can seem unstable, most of all where that element is among its competing phases.", "r²SCAN can give a metal moments that are too large, or that the real one lacks, and can choose the wrong order.", "r²SCAN's large moments on Mn made several metals' volumes over 5% too large in our tests."], "caution": "The crystal's structure or ground state is in some doubt; see the notes after the results.", "values": {"mean_surface_energy_J_per_m2": 1.2, "work_function_eV": [4.6, 2.9], "mean_tensile_surface_stress_averaged_over_directions_N_per_m": 1.2, "outer_atoms_move_out_from_slab_middle_A": [{"Ge": -0.1}, {"Mn": -0.15}], "moment_within_spheres_of_topmost_atoms_μB": [{"Fe": 2.37, "Mn": 3.2}, {"Fe": 1.58, "Mn": 4.04}], "their_moment_within_spheres_in_the_crystal_μB": [{"Fe": 1.99, "Mn": 3.21}, {"Fe": 1.99, "Mn": 3.74}]}, "structure": {"cell": {"a": 4.133, "c": 5.323}, "sites": [["Mn", "1a", 0, 0, 0], ["Mn", "1b", 0, 0, 0.5], ["Fe", "2d", "1/3", "2/3", 0.2015], ["Ge", "2d", "1/3", "2/3", 0.7387]], "relaxed_in": "r²SCAN", "starting_structure": "a calculated one from the Open Quantum Materials Database", "slab": {"atoms": 18, "thickness_A": 16.0, "surface_cell": {"a": 4.13, "b": 4.13, "gamma": 120.0}}}, "ground_state": {"method": "r²SCAN", "program": "dft", "energy_above_hull_meV_per_atom": 97, "magnetic_order": "ferrimagnetic"}, "notes_on_the_results": {"notes": ["Another cut of this face gives 1.18 J/m².", "The remaining notes are on the crystal's structure and ground state.", "The crystal's relaxation began in space group P6_3/mmc with 6 atoms in the primitive cell, and didn't keep that symmetry.", "The crystal lies 97 meV per atom above another structure of this formula, one built by analogy with a form of MnNiGe, in space group Pnma.", "Against the structure on which the magnetic orders were first compared, the lowest one's relaxation strains the crystal by up to 1.3% and shifts atoms by up to 0.26 Å."]}, "run_times": {"this_property": ["The learned potential PET-OMat, first guess at the structure, which DFT may not use (6 atoms): 11 s on 4 vCPUs (Intel Xeon).", "The learned potential PET-OMat, screening and relaxations of candidate slabs, 3 runs (at most 96 atoms): from 28 s (1 face) to 3.7 min (12 faces) on 16 vCPUs, summing to 5.0 min.", "r²SCAN relaxation in a fixed cell, 6 runs (spin-polarised, cell with vacuum): from 2.6 min (18 atoms, 63 k-points, 5 steps) to 2.0 h (48 atoms, 30 k-points, 18 steps) on 16 vCPUs, summing to 3.3 h.", "r²SCAN single point, 11 runs (spin-polarised): from 18 s (6 atoms, 2,548 k-points) to 9.4 min (36 atoms, 77 k-points, cell with vacuum) on 16 vCPUs, summing to 39 min.", "r²SCAN single point (48 atoms, 63 k-points, spin-polarised, cell with vacuum): 11 min on 32 vCPUs (Intel Xeon).", "Together these used 71 vCPU-hours.", "These runs were for 6 cuts of its faces together."]}}